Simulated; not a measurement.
{"formula": "Ca2Sc2Bi2S", "space_group": "I4/mmm", "property": "electric field gradients and quadrupole couplings", "method": {"name": "r²SCAN+rVV10", "program": "dft", "known_error": "In our tests on 74 crystals, none a known magnet or with a U, 83 quadrupole couplings lay typically 10% from the measured ones, but small ones can be far off, and in four salts with nearly degenerate d orbitals Fe's Mössbauer splittings were mostly 1.6 to 3 times too large."}, "notes": ["The gradients are for atoms at rest. Vzz is the tensor's principal value of largest size. A coupling is the size of eQVzz/h, for the isotope's tabulated quadrupole moment Q (Stone, IAEA, INDC(NDS)-0833, 2021, and for Bi arXiv:2503.19488). The gradients are calculated with harder PAW data than usual, which can change the gradients at elements other than Bi by about a tenth.", "Spin–orbit coupling is left out, which can move the gradients at and beside Bi. In our tests it moved some heavy elements' by next to nothing, and Bi's in Bi₂Se₃ by over half.", "The gradients are those of the magnetic state, whose order, uneven filling of the orbitals or slight distortion can give a site a gradient or an asymmetry that the structure's symmetry forbids. Where it makes a site's atoms differ, the largest is given. An NQR line leaves out the hyperfine field of that order, which would split it."], "caution": "Some of these results are doubtful; see the notes after them.", "values": {"sites": {"Ca": {"Vzz_1e21_V_per_m2": -2.34, "asymmetry": 0.0, "isotope": "43Ca", "quadrupole_coupling_size_MHz": 2.31, "highest_NQR_line_MHz": 0.495}, "Sc": {"Vzz_1e21_V_per_m2": -6.57, "asymmetry": 0.37, "isotope": "45Sc", "quadrupole_coupling_size_MHz": 35.0, "highest_NQR_line_MHz": 7.39}, "Bi": {"Vzz_1e21_V_per_m2": -11.4, "asymmetry": 0.0, "Vzz_axis": "along c (towards a neighbouring Ca)", "isotope": "209Bi", "quadrupole_coupling_size_MHz": 117, "highest_NQR_line_MHz": 19.5}, "S": {"Vzz_1e21_V_per_m2": 3.0, "asymmetry": 0.0, "isotope": "33S", "quadrupole_coupling_size_MHz": 5.04, "highest_NQR_line_MHz": 2.52}}}, "structure": {"cell": {"a": 4.837, "c": 16.301}, "sites": [["Ca", "4e", 0, 0, 0.1708], ["Sc", "4c", 0, 0.5, 0], ["Bi", "4e", 0, 0, 0.3684], ["S", "2a", 0, 0, 0]], "relaxed_in": "r²SCAN+rVV10", "starting_structure": "a calculated one from the Alexandria database"}, "ground_state": {"method": "r²SCAN+rVV10", "program": "dft", "energy_above_hull_meV_per_atom": 90, "magnetic_order": "ferromagnetic", "kind_of_order_is_decided_in_this_method": false}, "notes_on_the_results": {"notes": ["By Löwdin's projections, Bi's p orbital along the axis of Vzz holds 1.41 electrons, and the two across it 1.39 each on average. These counts move charge from anions to cations, so they compare only between sites with like neighbours, and to about 0.03 electron. In our tests an imbalance of under 0.2 electron followed the gradient poorly.", "At Ca, Sc and S, a coarser mesh of k-points may change the gradient by up to a quarter, or by 0.04 × 10²¹ V/m² where it is small.", "The remaining notes are on the crystal's structure and ground state.", "The magnetic order is undecided, since the lowest states are too close to rank with confidence. DFT often gives a metal weak moments that the real one lacks, so this one's may not be real."]}, "run_times": {"this_property": ["r²SCAN+rVV10 single point with electric field gradients, 2 runs (7 atoms, spin-polarised, 800 eV cutoff): 63 s (1,125 k-points) and 93 s (2,304 k-points) on 16 vCPUs (AMD EPYC).", "r²SCAN+rVV10 single point (7 atoms, 512 k-points, spin-polarised): 22 s on 16 vCPUs (AMD EPYC).", "Together these used 47 vCPU-minutes."]}}